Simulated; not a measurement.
{"formula": "AlAsO3", "space_group": "R-3", "property": "lattice thermal conductivity", "of": {"temperature_K": 600}, "method": {"name": "the phonons' Boltzmann equation with three-phonon, four-phonon and isotope scattering, and wave-like tunnelling between branches, on forces from r²SCAN+rVV10", "program": "The DFT code, phono3py 4.13 and FourPhonon 1.3, with our own scripts for the force constants", "known_error": "In our test of r²SCAN+rVV10 near 300 K on 14 crystals of layers or chains, and none of molecules, it was typically a factor of 1.4 from the measured value, and mostly too high."}, "notes": ["The conductivity is a mean over directions, for the perfect lattice as it is at 0 K, whether or not that survives to this temperature.", "The force constants were fitted to the forces in 142 randomly displaced supercells, with Born charges found by perturbation theory with r²SCAN.", "The strongest bonds set the cubic forces' share, which says little of a loosely held atom.", "The carriers' medians are weighted by the heat that each mode carries, and that of the free path needn't be the product of the other two. These medians follow whichever modes still carry the heat, so more scattering can raise them.", "Branches are counted from the lowest at each wavevector.", "The phonons' mesh has 1,089 wavevectors, and a listed mode's share of the heat is that of all its equivalent wavevectors together. The modes nearest Γ also stand for the longer waves that the mesh misses, so their shares, and those of the lowest frequencies, depend on the mesh.", "Tunnelling between branches is in the conductivity, and is left out of the shares of the heat and of the medians.", "The crystal is taken as perfectly ordered, and any mixing of its elements on one kind of site, as in a solid solution, would usually lower the conductivity, and greatly if their masses differ widely.", "Wavevectors q are in the reciprocal axes of the conventional cell.", "The remaining notes are on the crystal's structure and ground state.", "The gap in r²SCAN+rVV10 is typically 20 to 30% too narrow, by our tests."], "caution": "Some of these results are doubtful; see the notes after them.", "values": {"conductivity_W_per_m_K": 15, "conductivity_by_axis_W_per_m_K": null, "isotopically_pure_conductivity_W_per_m_K": 15, "conductivity_in_100_nm_grains_W_per_m_K": 8.9, "frequency_below_which_heat_is_carried_in_100_nm_grains_cm-1": {"50%": 99, "90%": 321}, "percent_of_heat_by_the_lowest_three_branches_in_100_nm_grains": 80, "lattice_thermal_diffusivity_mm2_per_s": 5.0, "isochoric_heat_capacity_MJ_per_m3_K": 3.02, "heat_carriers": {"median_free_path_nm": 60, "median_speed_km_per_s": 4.6, "median_lifetime_ps": 10.0, "percent_of_heat_capacity_that_carries_half_the_heat": 1.0}, "frequency_below_which_heat_is_carried_cm-1": {"50%": 70, "90%": 251}, "percent_of_heat_by_frequency_cm-1": {"0 to 50": 22, "50 to 100": 42, "100 to 150": 22, "150 to 200": 3, "200 to 250": 2, "250 to 300": 3, "300 to 350": 2, "over 350": 5}, "percent_of_heat_by_branch": {"1": 21, "2": 25, "3": 41, "4": 1, "5": 0, "6": 1, "7 to 30": 11}, "modes_that_carry_the_most_heat": [{"branch": 3, "at": "q = (1/11, 0, 0)", "equivalent_wavevectors": 6, "frequency_cm-1": 60, "speed_km_per_s": 8.0, "lifetime_ps": 26, "percent_of_heat": 4.4}, {"branch": 3, "at": "q = (1/11, 0, 1/3)", "equivalent_wavevectors": 6, "frequency_cm-1": 61, "speed_km_per_s": 7.8, "lifetime_ps": 25, "percent_of_heat": 3.3}, {"branch": 3, "at": "q = (0, 1/11, 1/3)", "equivalent_wavevectors": 6, "frequency_cm-1": 61, "speed_km_per_s": 7.8, "lifetime_ps": 24, "percent_of_heat": 3.2}, {"branch": 3, "at": "q = (0, 0, 1/3)", "equivalent_wavevectors": 2, "frequency_cm-1": 17, "speed_km_per_s": 2.8, "lifetime_ps": 430, "percent_of_heat": 2.5}, {"branch": 2, "at": "q = (1/11, 0, 0)", "equivalent_wavevectors": 6, "frequency_cm-1": 37, "speed_km_per_s": 5.0, "lifetime_ps": 33, "percent_of_heat": 2.2}, {"branch": 3, "at": "q = (1/11, 0, 2/3)", "equivalent_wavevectors": 6, "frequency_cm-1": 63, "speed_km_per_s": 7.5, "lifetime_ps": 22, "percent_of_heat": 2.1}, {"branch": 3, "at": "q = (0, 1/11, 2/3)", "equivalent_wavevectors": 6, "frequency_cm-1": 62, "speed_km_per_s": 7.5, "lifetime_ps": 20, "percent_of_heat": 2.0}, {"branch": 2, "at": "q = (0, 1/11, 1/3)", "equivalent_wavevectors": 6, "frequency_cm-1": 39, "speed_km_per_s": 5.0, "lifetime_ps": 34, "percent_of_heat": 1.8}], "heat_capacity_weighted_anharmonic_linewidth_percent_of_frequency": 2.2, "cubic_forces_at_classical_thermal_displacements_percent_of_harmonic": 18, "four_phonon_percent_of_heat_carrying_phonons_scattering": 4, "tunnelling_percent_of_conductivity": 4}, "structure": {"cell": {"a": 4.748, "c": 18.953}, "sites": [["Al", "6c", 0, 0, 0.1668], ["As", "6c", 0, 0, 0.4013], ["O", "18f", 0.0004, 0.3375, 0.5548]], "relaxed_in": "r²SCAN+rVV10", "starting_structure": "a calculated one from the Alexandria database"}, "ground_state": {"method": "r²SCAN+rVV10", "program": "dft", "energy_above_hull_meV_per_atom": 1, "magnetic_order": "none"}, "notes_on_the_results": {"notes": ["The values by direction aren't settled, since the mesh of phonons is too coarse for them.", "The conductivity would be 5% higher without four-phonon scattering, and 9% lower in the relaxation-time approximation.", "Our own correction for the longest sound waves, which phono3py's mesh samples poorly, gives 9% of the conductivity.", "The grains' walls are taken to scatter every phonon. The conductivity in grains includes 0.53 W/(m K) of tunnelling, which was calculated again with the walls' scattering added to the modes' widths.", "Tunnelling isn't calculated again for the mean values without four-phonon scattering and with one isotope of each element, but is held at 0.54 W/(m K).", "By the fitted force constants, the lowest optical mode at Γ is 193 cm⁻¹, moving the atoms mostly perpendicular to c, with 88% of its kinetic energy on As and 12% on O; and the lowest mode of the waves that double the cell, at q = (0, 0, 3/2), is 26 cm⁻¹, moving the atoms mostly perpendicular to c, with 50% of its kinetic energy on As, 32% on O and 18% on Al. Under 40 cm⁻¹ the fit can be off by tens of cm⁻¹, and can hide a weak instability. A mode can be low because its atoms are heavy, so these shares needn't show which atom is held most loosely.", "A separate calculation of its harmonic spectrum, by frozen waves, found no imaginary mode at its own wavevectors."]}, "run_times": {"this_property": ["Drawing of randomly displaced supercells: 2 s on 4 vCPUs (AMD EPYC).", "r²SCAN+rVV10 single point, 56 runs: from 6 s to 14 s (both of those: 50 atoms, 6 k-points) on 16 vCPUs (AMD EPYC), summing to 8.1 min.", "r²SCAN+rVV10 single point, 90 runs: from 8 s (30 atoms, 6 k-points) to 23 s (50 atoms, 4 k-points) on 4 vCPUs (AMD EPYC), summing to 21 min.", "r²SCAN DFPT permittivity and Born charges with their ground state (10 atoms, 81 k-points, further k-points of its own for the field's response): 7 s on 4 vCPUs (AMD EPYC 9R45).", "phono3py and FourPhonon, phonon Boltzmann transport with three-phonon scattering and randomly sampled four-phonon processes, after a fit of force constants to given forces (10 atoms, 1,089 three-phonon q-points): 7.4 min on 16 vCPUs (AMD EPYC).", "Together these used 5.5 vCPU-hours."]}}